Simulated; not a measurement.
{"what": "The passage of one Ti atom through monolayer 1H-MoS₂ with no defect.", "series": ["Metals through monolayer 1H-MoS₂ with no defect (the metal changes)", "Ti through monolayer 1H-MoS₂ with no defect, under biaxial tension (the strain changes)", "Ti through openings in monolayer 1H-MoS₂ (the opening changes)", "Ti through sheets with no defect (the sheet changes)"], "method": "Plane-wave PAW DFT in our DFT code, with a smooth cutoff about 450 eV, Gaussian smearing of 0.01 eV, a dipole correction and a search for lower electronic states at each minimum and top. Structures, and every value that names no other method, are from r²SCAN+rVV10 on Γ alone, at its own lattice constant. The values of HSE06+rVV10, rev-vdW-DF2, RPBE are single points at those structures, and not their own minima or saddles. HSE06's rVV10 has our DFT code's own fitted damping. RPBE has no dispersion. Each value under energies includes the change that r²SCAN+rVV10 gave on a Γ-centred 3×3 k-mesh. The periodic cell is neutral, with one guest, and the sheet free-standing, with no substrate, metal film or field. Energies are static, with no zero-point or thermal terms, and with collinear spin and no spin–orbit coupling.", "search": "The learned potential PET-MAD-S 1.6 proposed the structures: it dropped the atom on up to ten spots of each face (or of one, where they're alike) and put it at 16 random places in the sheet, all within 2.4 Å of the cell's middle, and relaxed 7 ways through, of which 3 had their minima relaxed in DFT. The minima and tops given here were then relaxed in r²SCAN+rVV10, with every atom free and the cell fixed, the tops by a climbing elastic band. The atom was also dropped on any of the usual sites that those lacked in r²SCAN+rVV10 itself. The path is the lowest over all those hops, which may be joined through copies by symmetry. Hops that looked far lower than the highest weren't climbed. No path was tried on which the atom stays behind in place of one of the sheet's, so a lower route may exist. The landings and the path were chosen on the coarser k-mesh. In choosing the deepest minimum, one more within 0.15 eV of the lowest was also compared on the finer one.", "lab_check": "The barriers are unchecked, as we found no measured one for a metal's passage through a known opening. Against related measurements, mostly on supported sheets or bulk crystals, r²SCAN+rVV10 missed two of our marks. Taking a top under the free atom's energy plus 0.3 eV as passable, it gave 4 of 5 reported outcomes (3 of them inferred with DFT's help), but not the only one that was blocked, Au at bilayer silica. For K on graphene it gave a binding 46% (0.46 eV) stronger, and a height just over 7% lower, than those on graphite, against marks of 25% and 7%. It met our marks on 6 bond lengths in graphene's holes (1.2% off on average; 4 are EXAFS fits of N-doped carbon powders) and on adatoms' sites and magnetism (5 of 6 right, but not Co's site).", "known_errors": "The search can miss a lower path or minimum. A second one, with other random starts and twice the effort, moved 5 of 58 random cases' barriers by over 0.1 eV: one down by 0.4 eV (53%), and four up by 8 to 14%. Another learned potential led DFT to a barrier over 0.1 eV lower in 2 of 27 (by 4 to 5%), and to such a deeper minimum in 1 of 28 (by 7% of its binding). Cells about twice as large moved 10 barriers by 0.05 eV on average (1.5% of their mean, but 45% of the smallest), and their binding energies by up to 7%, though the cases that depend most on the k-mesh weren't among them. In 4 cases VASP, on the same structures, differed by up to 0.02 eV in the barrier (at most 8%) and up to 0.13 eV in the binding energy (29% of that one).", "definitions": "A minimum counts if the guest has pulled none of the sheet's atoms from its place, or else only where no other was found. A landing is the lowest such one that an atom dropped from that side relaxed into, which can lie within the sheet, or at which the proposed paths stopped at over 2.1 Å from the middle on that side, if the way from there has the same top. A barrier is the path's top over that landing, so it leaves out the energy to get away again afterwards. The binding energy is the free atom's and the empty sheet's, less that of the deepest minimum that counts, which needn't lie on the path. A height is over the sheet's middle plane, as that lies about the atom. The solid metal is hcp Ti.", "empty_sheet": {"cell": "Mo27S54", "unstrained_lattice_constant_A": 3.172, "faces_are_alike": true, "widest_straight_channel_radius_to_the_nuclei_A": 1.83, "cell_moment_muB": {"r²SCAN+rVV10": 0.0, "HSE06+rVV10": 0.0, "rev-vdW-DF2": 0.0, "RPBE": 0.0}, "highest_filled_and_lowest_empty_level_from_the_upper_vacuum_eV": {"r²SCAN+rVV10": [-6.17, -4.39], "HSE06+rVV10": [-6.45, -4.27]}}, "free_atom_moment_muB": {"r²SCAN+rVV10": 4.0, "HSE06+rVV10": 2.0, "rev-vdW-DF2": 3.47, "RPBE": 3.67}, "outcome": "In r²SCAN+rVV10 the cell's moment is 4 μB at the upper landing and 0 at the top, so the barrier assumes that the spin changes freely on the way.", "energies": {"barrier_from_above_eV": {"r²SCAN+rVV10": 2.27, "HSE06+rVV10": 1.76, "rev-vdW-DF2": 2.09, "RPBE": 2.44}, "binding_energy_eV": {"r²SCAN+rVV10": 2.44, "HSE06+rVV10": 2.22, "rev-vdW-DF2": 2.72, "RPBE": 2.08}, "top_over_the_free_atom_eV": {"r²SCAN+rVV10": -0.17, "HSE06+rVV10": -0.46, "rev-vdW-DF2": -0.62, "RPBE": 0.36}, "deepest_minimum_over_the_solid_metal_eV": {"r²SCAN+rVV10": 2.43}, "top_over_the_solid_metal_eV": {"r²SCAN+rVV10": 4.71}}, "agreement": {"barrier_from_above": "The 4 functionals span 0.68 eV (30% of r²SCAN+rVV10's value), and agree on the sign.", "binding_energy": "The 4 functionals span 0.64 eV (26% of r²SCAN+rVV10's value), and agree on the sign.", "top_over_the_free_atom": "The 4 functionals span 0.98 eV (576% of r²SCAN+rVV10's value), and differ in sign."}, "rates": {"about": "log₁₀ of the passages a second of an atom at the upper landing, by Arrhenius's law with an assumed, and not calculated, attempt frequency of 10¹³ per second. It leaves out getting away on the far side, and the atom's leaving by easier ways.", "at_100_C": {"r²SCAN+rVV10": -17.7, "HSE06+rVV10": -10.8, "rev-vdW-DF2": -15.2, "RPBE": -20.0, "spread_in_decades": 9.2}, "at_400_C": {"r²SCAN+rVV10": -4.0, "HSE06+rVV10": -0.2, "rev-vdW-DF2": -2.6, "RPBE": -5.3, "spread_in_decades": 5.1}}, "landing_from_above": {"height_A": 2.96, "nearest_neighbours_A": {"S": [2.33, 2.33, 2.34], "Mo": [2.99]}, "guest_hirshfeld_moment_muB": 2.02, "guest_bader_charge_e": 1.24, "largest_move_of_a_sheet_atom_A": 0.13, "cell_moment_muB": {"r²SCAN+rVV10": 4.0, "HSE06+rVV10": 4.0, "rev-vdW-DF2": 4.0, "RPBE": 4.0}, "highest_filled_and_lowest_empty_level_from_the_upper_vacuum_eV": {"r²SCAN+rVV10": [-4.18, -3.89], "HSE06+rVV10": [-4.3, -3.7]}}, "top_of_the_path": {"height_A": 0.0, "nearest_neighbours_A": {"S": [2.28, 2.28, 2.54, 2.54], "Mo": [2.47, 2.49, 2.74, 3.11]}, "guest_hirshfeld_moment_muB": 0.0, "guest_bader_charge_e": 1.45, "sheet_bonds_opened": ["Mo–S from 2.40 to 4.07 Å", "Mo–S from 2.40 to 4.07 Å"], "sheet_bonds_made": ["Mo–S from 3.98 to 2.50 Å", "Mo–S from 3.98 to 2.50 Å"], "largest_move_of_a_sheet_atom_A": 1.55, "cell_moment_muB": {"r²SCAN+rVV10": 0.0, "HSE06+rVV10": 0.0, "rev-vdW-DF2": 0.0, "RPBE": 0.0}, "highest_filled_and_lowest_empty_level_from_the_upper_vacuum_eV": {"r²SCAN+rVV10": [-5.56, -4.83], "HSE06+rVV10": [-5.9, -4.78]}, "energy_of_bending_the_sheet_alone_eV": 7.41}, "lower_minimum_with_an_atom_of_the_sheet_out_of_its_place": {"under_the_deepest_that_counts_eV": 0.63, "height_A": 2.04, "from_the_axis_A": 2.44, "nearest_neighbours_A": {"S": [2.12, 2.46, 2.46], "Mo": [2.66, 2.66, 3.26]}, "sheet_bonds_opened": ["Mo–S from 2.40 to 4.01 Å", "Mo–S from 2.40 to 3.00 Å", "Mo–S from 2.40 to 4.01 Å"]}, "path": {"about": "From above to below, in r²SCAN+rVV10, without the finer mesh. Energies count from the landing from above, and the images' include the smearing's entropy.", "steps": [{"minimum_eV": 0.0, "height_A": 2.96, "nearest_neighbours_A": {"S": [2.33, 2.33, 2.34], "Mo": [2.99]}}, {"hop": "not climbed, as it looked far lower than the highest"}, {"minimum_eV": 0.09, "height_A": 2.57, "nearest_neighbours_A": {"S": [2.19, 2.19, 2.19], "Mo": [3.16, 3.16, 3.16]}}, {"hop": "climbed", "top_eV": 2.21, "images_height_A": [2.57, 1.84, 1.16, 1.17, 1.13, 0.63, 0.0, 0.0], "images_eV": [0.09, -0.59, 1.35, 1.24, 1.49, 2.2, 2.21, 2.16], "images_cell_moment_muB": [0.0, 0.0, 0.0, 0.0, 0.0, 0.0, 0.0, 0.0], "its_dips_relaxed": [{"minimum_eV": -0.63, "height_A": 2.04, "nearest_neighbours_A": {"S": [2.12, 2.46, 2.46], "Mo": [2.66, 2.66, 3.26]}}, {"minimum_eV": 0.89, "height_A": 1.83, "nearest_neighbours_A": {"S": [2.26, 2.26, 2.26], "Mo": [2.38]}}]}, {"minimum_eV": 2.16, "height_A": 0.0, "nearest_neighbours_A": {"S": [2.31, 2.31, 2.52, 2.52, 2.69, 2.69], "Mo": [2.42, 2.59, 2.6, 3.26]}}, {"hop": "a copy of another by symmetry", "top_eV": 2.21, "images_height_A": [-0.0, -0.0, -0.63, -1.13, -1.17, -1.16, -1.84, -2.57], "images_eV": [2.16, 2.21, 2.2, 1.49, 1.24, 1.35, -0.59, 0.09], "images_cell_moment_muB": [0.0, 0.0, 0.0, 0.0, 0.0, 0.0, 0.0, 0.0], "its_dips_relaxed": [{"minimum_eV": -0.63, "height_A": -2.04, "nearest_neighbours_A": {"S": [2.12, 2.46, 2.46], "Mo": [2.66, 2.66, 3.26]}}, {"minimum_eV": 0.89, "height_A": -1.83, "nearest_neighbours_A": {"S": [2.26, 2.26, 2.26], "Mo": [2.38]}}]}, {"minimum_eV": 0.09, "height_A": -2.57, "nearest_neighbours_A": {"S": [2.19, 2.19, 2.19], "Mo": [3.16, 3.16, 3.16]}}, {"hop": "not climbed, as it looked far lower than the highest"}, {"minimum_eV": 0.0, "height_A": -2.96, "nearest_neighbours_A": {"S": [2.33, 2.33, 2.34], "Mo": [2.99]}}], "higher_paths_tops_eV": [2.7, 2.91]}, "structures": {"about": "Cartesian positions in Å, from r²SCAN+rVV10, of the guest and of 24 of the sheet's atoms about its way.", "cell": [[14.276, 8.242, 0.0], [-14.276, 8.242, 0.0], [0.0, 0.0, 17.0]], "empty": ["Mo 3.17 1.83 0.00", "S -3.17 3.66 1.56", "S -3.17 3.66 -1.56", "Mo 0.00 1.83 0.00", "S 1.59 0.92 1.56", "S 1.59 0.92 -1.56", "Mo -1.59 4.58 0.00", "S 0.00 3.66 1.56", "S 0.00 3.66 -1.56", "Mo 1.59 4.58 0.00", "S 3.17 3.66 1.56", "S 3.17 3.66 -1.56", "Mo -1.59 -0.92 0.00", "S 0.00 -1.83 1.56", "S 0.00 -1.83 -1.56", "Mo 1.59 -0.92 0.00", "Mo -4.76 -0.92 0.00", "S -3.17 -1.83 1.56", "S -3.17 -1.83 -1.56", "S -4.76 0.92 1.56", "S -4.76 0.92 -1.56", "Mo -3.17 1.83 0.00", "S -1.59 0.92 1.56", "S -1.59 0.92 -1.56"], "landing_from_above": ["Ti 0.00 1.83 2.99", "Mo 3.19 1.84 0.01", "S -3.19 3.67 1.57", "S -3.18 3.67 -1.55", "Mo 0.02 1.82 0.00", "S 1.62 0.90 1.58", "S 1.60 0.91 -1.54", "Mo -1.61 4.59 0.00", "S 0.01 3.74 1.66", "S 0.00 3.66 -1.52", "Mo 1.60 4.59 0.01", "S 3.18 3.67 1.56", "S 3.17 3.66 -1.55", "Mo -1.59 -0.94 0.01", "S 0.00 -1.85 1.56", "S 0.00 -1.83 -1.55", "Mo 1.59 -0.94 0.00", "Mo -4.76 -0.92 0.00", "S -3.19 -1.85 1.56", "S -3.17 -1.83 -1.56", "S -4.78 0.92 1.55", "S -4.76 0.92 -1.56", "Mo -3.19 1.85 0.00", "S -1.65 0.86 1.66", "S -1.58 0.92 -1.52"], "top_of_the_path": ["Ti -1.08 2.10 0.00", "Mo 3.57 1.53 0.00", "S -3.16 3.60 1.50", "S -3.16 3.60 -1.50", "Mo 1.37 2.55 0.00", "S 1.81 0.85 1.59", "S 1.81 0.85 -1.59", "Mo -1.61 4.79 0.00", "S -0.02 3.79 1.56", "S -0.02 3.79 -1.56", "Mo 1.54 4.99 0.00", "S 3.09 3.59 1.50", "S 3.09 3.59 -1.50", "Mo -1.68 -0.96 0.00", "S -0.02 -1.78 1.55", "S -0.02 -1.78 -1.55", "Mo 1.61 -0.94 0.00", "Mo -4.89 -0.98 0.00", "S -3.26 -1.88 1.55", "S -3.26 -1.88 -1.55", "S -4.99 0.80 1.62", "S -4.99 0.80 -1.62", "Mo -3.51 1.66 0.00", "S -1.89 0.78 1.68", "S -1.89 0.78 -1.67"]}, "run_times": ["relaxation with r²SCAN+rVV10 in our DFT code (3 atoms): 6 s on 8 vCPUs (AMD EPYC).", "starting structures, relaxed by the learned potential PET-MAD-S 1.6 (81 atoms): 48 s on 4 vCPUs (AMD EPYC).", "r²SCAN+rVV10 relaxations in our DFT code, with searches for lower electronic states, 15 runs (81 to 82 atoms): 88 to 1,791 s each on 16 vCPUs (AMD EPYC).", "a search for resting places and paths, by the learned potential PET-MAD-S 1.6 (82 atoms): 877 s on 8 vCPUs (Intel Xeon).", "r²SCAN+rVV10 climbing elastic band in our DFT code, with a search for lower electronic states at its top, 4 runs (82 atoms): 1,953 to 3,373 s each on 16 vCPUs (AMD EPYC).", "single points in our DFT code, with searches for lower electronic states, by r²SCAN+rVV10, rev-vdW-DF2, RPBE, 5 runs (1 to 82 atoms): 386 to 976 s each on 16 vCPUs (AMD EPYC).", "HSE06+rVV10 single point in our DFT code, started from r²SCAN+rVV10's, with searches for lower electronic states, 3 runs (81 to 82 atoms): 42 to 47 s each on one H200.", "single points in our DFT code, with searches for lower electronic states, by r²SCAN+rVV10 (81 atoms): 191 s on 16 vCPUs (AMD EPYC).", "HSE06+rVV10 single point in our DFT code, started from r²SCAN+rVV10's, with searches for lower electronic states (1 atoms): 15 s on one H100.", "r²SCAN+rVV10 single points of the free atom in our DFT code, from 2 starts of its spin, with searches for lower electronic states (1 atoms): 104 s on 8 vCPUs (AMD EPYC).", "rev-vdW-DF2 single points of the free atom in our DFT code, from 2 starts of its spin, with searches for lower electronic states (1 atoms): 72 s on 8 vCPUs (AMD EPYC).", "RPBE single points of the free atom in our DFT code, from 2 starts of its spin, with searches for lower electronic states (1 atoms): 42 s on 8 vCPUs (AMD EPYC).", "HSE06+rVV10 single points of the free atom in our DFT code, from 2 starts of its spin, with searches for lower electronic states (1 atoms): 213 s on 8 vCPUs (AMD EPYC).", "r²SCAN+rVV10 relaxation of the solid metal in our DFT code (2 atoms): 10 s on 8 vCPUs (AMD EPYC)."]}